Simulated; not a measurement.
{"formula": "Tl4GeS4", "space_group": "Cc", "property": "refractive index and optical absorption", "method": {"name": "r²SCAN+rVV10 by independent particles, moved to HSE06's gap, without excitons, local fields, phonons or spin–orbit coupling", "program": "dft", "known_error": "In our tests on 54 crystals with direct gaps over 1.2 eV, it missed the refractive index measured below the gap by 3% on average, while Abbe numbers were about a quarter too high, and absorption near the edge was often only half the measured."}, "notes": ["If p, d or f levels of Tl form a band edge, spin–orbit coupling mixes them, which can brighten a weak or forbidden transition, though not one that parity forbids.", "The onsets share the error of HSE06's gap. In our tests on 56 compounds of Tl, Pb or Bi, HSE06 without spin–orbit coupling missed the measured gap by 0.5 eV on average, and was usually too wide.", "Coordinates of k are in the reciprocal axes of the conventional cell.", "The remaining notes are on the crystal's structure and ground state.", "The gap in r²SCAN+rVV10 is typically 20 to 30% too narrow, by our tests.", "With spin–orbit coupling a gap in r²SCAN+rVV10 is usually too narrow, so it needn't be nearer the real one than the gap without."], "caution": "Some of these results are doubtful; see the notes after them.", "structure": {"cell": {"a": 12.585, "b": 11.177, "c": 7.548, "beta": 112.21}, "sites": [["Tl", "4a", 0, 0.007, 0], ["Tl", "4a", 0.0919, 0.2939, 0.9849], ["Tl", "4a", 0.1627, 0.3714, 0.5048], ["Tl", "4a", 0.2978, 0.1136, 0.4102], ["Ge", "4a", 0.3719, 0.2121, 0.9559], ["S", "4a", 0.2009, 0.1444, 0.7662], ["S", "4a", 0.3459, 0.3602, 0.1311], ["S", "4a", 0.4582, 0.2812, 0.7704], ["S", "4a", 0.4701, 0.0606, 0.1367]], "relaxed_in": "r²SCAN+rVV10", "starting_structure": "a measured one from the Crystallography Open Database"}, "values": {"refractive_index_at_long_wavelengths": 2.78, "electronic_permittivity": 7.72, "refractive_index_at_589_nm": 3.12, "refractive_index_at_589_nm_by_polarisation": {"at 9° from c": 3.03, "nearly perpendicular to the bc plane": 3.11, "along b": 3.21}, "birefringence_at_long_wavelengths": 0.113, "birefringence_at_589_nm": 0.184, "abbe_number": null, "onset_of_direct_absorption_at_1_per_μm_eV": 2.54, "onset_above_band_gap_eV": 0.23, "onset_of_direct_absorption_at_10_per_μm_eV": 2.83, "direct_absorption_at_589_nm_per_μm": 0, "efficiency_of_an_ideal_solar_cell_0.5_μm_thick_by_direct_absorption_percent": 10.6}, "ground_state": {"method": "r²SCAN+rVV10", "program": "dft", "energy_above_hull_meV_per_atom": 0, "magnetic_order": "none"}, "notes_on_the_results": {"notes": ["Every transition is moved up by 0.40 eV, which makes the least direct gap 2.50 eV, as in HSE06. The band gap in HSE06 is 2.31 eV, and without phonons nothing is absorbed between the two.", "The transition across r²SCAN+rVV10's least direct gap, at the zone-boundary point k = (0.5, 0.5, 0), is weak: its Kane energy 2|p|²/m is 0.11 eV, as a mean over polarisations. The first transition at that point whose mean Kane energy is 1 eV or more lies 0.92 eV higher.", "The polarisations' onsets lie close together: their spread, from where one reaches 1 per μm to where all do, is 0.08 eV.", "Up to 10 eV, the mean ε₂, smoothed by 0.1 eV, has a peak of 12 at 4.2 eV.", "The mean index rises by 0.4895 from 656 to 486 nm, for an Abbe number of 4.3, which doesn't count, since the crystal absorbs at or near those wavelengths.", "Sunlight (AM1.5G) offers 8.8 mA/cm² above the band gap of 2.31 eV, of which a film 500 nm thick on a mirror, with no reflection at its front, absorbs 5.8 by direct transitions. With only the radiative loss of a perfect absorber with that gap, a film's efficiency would be 10.6%.", "Spin–orbit coupling, which is left out, narrows the least direct gap by 0.22 eV, and may move the onsets by as much."]}, "run_times": {"this_property": ["HSE06 single point with band energies (18 atoms, 3×3×3 k-mesh, bands at 8 k-points): 90 s on 16 vCPUs (AMD EPYC).", "r²SCAN+rVV10 single point with independent-particle optics (18 atoms, 36 k-points, 88 empty bands, k·p interpolation between the k-points): 22 min on 4 vCPUs (AMD EPYC).", "r²SCAN+rVV10 single point with independent-particle optics (18 atoms, 36 k-points, 1 k-point for the optics, 33 empty bands): 25 s on 16 vCPUs (AMD EPYC).", "Together these used 1.9 vCPU-hours."]}}